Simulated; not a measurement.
{"reaction": "BiMe2(NHMe) → BiMe2 + NHMe", "what": "Loss of NHMe from dimethyl(methylamido)bismuth as a radical, in the gas", "ligands": {"Me": "methyl", "NHMe": "methylamido"}, "about": "Each species is calculated as one uncharged molecule in vacuum, in its lowest form found, whatever its form in a real solid, liquid or vapour. Molecules are chosen to fill series, and some have never been made.", "series": ["Loss of NHMe from MMe2(NHMe) as a radical, in the gas", "Loss of X from BiMe2X as a radical, in the gas", "Loss of NHMe from Bi(NHMe)Z2 as a radical, in the gas"], "method": {"program": "The DFT code, in Gaussian basis sets, with all electrons and scalar relativity (X2C).", "structures": "Shapes, conformers and spins were searched with the learned potential OrbMol-v2. The lowest few of each spin were then relaxed in PBE0-D3(BJ), which also gave the harmonic vibrations. That used x2c-TZVPPall on C and H, and the energies' basis on other atoms.", "energies": "Single points on those structures, each with a search for lower electronic states, in x2c-TZVPPall (quadruple zeta from K on) with added diffuse functions, and with no counterpoise correction. Open shells are unrestricted, and so is a singlet where that lowers it. Each species has the spin that is lowest in ωB97M-V, which is the main method. ωB97M(2) is a double hybrid.", "CCSD(T)": "On restricted Hartree–Fock orbitals, in x2c-TZVPPall, plus MP2's change on going to x2c-QZVPPall with added diffuse functions. Hf to Hg instead have cc-pwCVTZ-PP and cc-pwCVQZ-PP, with core potentials. The valence is correlated, with any shells just under it, and the rest is frozen. It isn't extrapolated to a complete basis.", "thermal_terms": "An ideal gas at 1 bar, of rigid rotors with PBE0-D3(BJ)'s unscaled harmonic vibrations. The entropy of modes under about 100 cm⁻¹ is damped by Grimme's formula. Only one conformer counts, so entropies and free energies of floppy molecules are rough. All the methods share these terms, and the spin–orbit shift.", "charges_and_bond_orders": "Intrinsic charges and spin populations come from the DFT code's own form of intrinsic atomic orbitals, and bond orders are Wiberg–Mayer indices in similar orbitals.", "spin_orbit_coupling": "Its shift is that of self-consistent two-component PBE0, in a triple-zeta basis with spin–orbit core potentials on heavy atoms. A light degenerate radical has its first-order lowering instead, and a free F, Cl or Br atom has its hydride's shift plus that lowering (an atom's from the DFT code's built-in PBE atom)."}, "check_against_measurements": "This reaction counts as unchecked, as the check had too few cases like it. On 36 measured main-group bond enthalpies (nearly all to H, halogens or alkyls, and none of them to Ga or In), ωB97M-V is off by a mean of 10 kJ/mol (3.1%), and passes the marks that were set beforehand.", "check_of_the_search": "Of 139 random reactions that were searched again, with 2.5 times the effort and other random starts, 0 of 263 species and 2 of 32 saddles came out over 4 kJ/mol lower. The largest fall in a barrier was 41 kJ/mol (13%). The reaction enthalpies moved by a mean of 0.1 kJ/mol (0.04%). That leaves out 1 whose repeat hadn't ended.", "products_less_reactants": {"enthalpy_at_298_K_kJ_per_mol": {"ωB97M-V": 201.2, "PBE0-D3(BJ)": 195.6, "r²SCAN-D4": 186.0, "ωB97M(2)": 210.9, "CCSD(T)": 207.7}, "agreement": "The 5 values agree on its sign. They span 25 kJ/mol, or 12% of ωB97M-V's.", "its_parts_kJ_per_mol": {"ωB97M-V electronic energy": 222.8, "spin–orbit shift": -10.0, "PBE0-D3(BJ) zero-point energy": -13.7, "heating to 298 K": 2.1}, "PBE0-D3(BJ)_entropy_at_298_K_J_per_mol_K": 169, "ωB97M-V_Gibbs_energy_at_1_bar_kJ_per_mol": {"298 K": 151, "500 K": 116, "700 K": 81}, "D3(BJ)_dispersion's_part_of_PBE0's_value_kJ_per_mol": 12.1}, "the_broken_bond_in_PBE0-D3(BJ)": {"ligand": "NHMe", "distances_Å": {"Bi–N": 2.146}, "bond_order": 0.86, "relaxed_force_constant_N_per_m": 208, "ligand's_intrinsic_charge_e": -0.36, "ligand's_Bader_charge_e": -0.48, "electronic_energy_to_part_the_unrelaxed_fragments_kJ_per_mol": 221, "their_relaxation_afterwards_kJ_per_mol": {"the rest": -1, "the ligand": -4}}, "ceilings_on_the_rate": {"method": "A rough ceiling, as no path was searched: the equilibrium constant, times the rate at which the two products would rejoin if every collision of hard spheres 5 Å across did so, and at most kT/h. A barrier to rejoining, a change of spin or the need to line up makes the real rate lower, perhaps by powers of ten. It's the forward rate alone, in the high-pressure limit, so a small molecule at a reactor's pressure can be far slower, and a surface far faster. The rates aren't checked against measurements, and an error of 10 kJ/mol changes one 8-fold at 300 °C. The methods share their entropies, whose error can be tenfold too, and isn't in the spread.", "200 °C": {"log10_of_the_rate_per_s": {"ωB97M-V": -3.4, "PBE0-D3(BJ)": -2.8, "r²SCAN-D4": -1.7, "ωB97M(2)": -4.5, "CCSD(T)": -4.1}, "spread_across_methods_in_powers_of_ten": 2.8, "in_ωB97M-V": {"set_by": "the products' parting", "ΔH_kJ_per_mol": 200, "log10_of_the_prefactor_of_exp(−ΔH/RT)_per_s": 18.6}}, "300 °C": {"log10_of_the_rate_per_s": {"ωB97M-V": 0.4, "PBE0-D3(BJ)": 1.0, "r²SCAN-D4": 1.8, "ωB97M(2)": -0.4, "CCSD(T)": -0.2}, "spread_across_methods_in_powers_of_ten": 2.3, "in_ωB97M-V": {"set_by": "the products' parting", "ΔH_kJ_per_mol": 199, "log10_of_the_prefactor_of_exp(−ΔH/RT)_per_s": 18.5}}, "400 °C": {"log10_of_the_rate_per_s": {"ωB97M-V": 3.1, "PBE0-D3(BJ)": 3.6, "r²SCAN-D4": 4.3, "ωB97M(2)": 2.4, "CCSD(T)": 2.6}, "spread_across_methods_in_powers_of_ten": 1.9, "in_ωB97M-V": {"set_by": "the products' parting", "ΔH_kJ_per_mol": 197, "log10_of_the_prefactor_of_exp(−ΔH/RT)_per_s": 18.5}}}, "species": [{"species": "BiMe2(NHMe)", "name": "dimethyl(methylamido)bismuth", "formula": "C3H10BiN", "spin": "singlet", "starts_relaxed": {"by the learned potential": 24, "by DFT, until clearly higher": 3}, "in_PBE0-D3(BJ)": {"bonds_to_the_centre": [{"ligand": "Me", "count": 1, "distances_Å": {"Bi–C": 2.243}, "bond_order": 0.94, "relaxed_force_constant_N_per_m": 184, "ligand's_intrinsic_charge_e": -0.24}, {"ligand": "Me", "count": 1, "distances_Å": {"Bi–C": 2.257}, "bond_order": 0.91, "relaxed_force_constant_N_per_m": 174, "ligand's_intrinsic_charge_e": -0.26}, {"ligand": "NHMe", "count": 1, "distances_Å": {"Bi–N": 2.146}, "bond_order": 0.86, "relaxed_force_constant_N_per_m": 208, "ligand's_intrinsic_charge_e": -0.36}], "angles_degrees": {"C–Bi–C": [93], "C–Bi–N": [93, 99]}, "centre's_charge_e": {"intrinsic": 0.86, "Bader": 1.12}, "dipole_moment_D": 1.02, "highest_filled_level_eV": -6.22, "orbital_gap_eV": 5.83, "zero_point_energy_kJ_per_mol": 328.4, "entropy_at_298_K_J_per_mol_K": 408, "strongest_harmonic_infrared_bands_[cm⁻¹,km/mol]": [[455, 76], [639, 35], [1106, 61], [2979, 81], [3046, 41]], "atoms_Å": "Bi 0.000 0.000 0.000; C 1.471 1.124 -1.267; H 1.042 1.283 -2.256; H 1.697 2.085 -0.809; H 2.378 0.527 -1.351; C -1.064 1.889 0.628; H -0.333 2.642 0.919; H -1.733 1.679 1.462; H -1.646 2.256 -0.218; C 1.887 1.065 2.242; N 1.378 -0.149 1.638; H 1.130 1.705 2.718; H 2.394 1.667 1.485; H 2.636 0.821 3.002; H 0.978 -0.754 2.344"}}, {"species": "BiMe2", "name": "dimethylbismuth", "formula": "C2H6Bi", "spin": "doublet", "⟨S²⟩_in_ωB97M-V": 0.753, "starts_relaxed": {"by the learned potential": 16, "by DFT, until clearly higher": 1}, "in_PBE0-D3(BJ)": {"bonds_to_the_centre": [{"ligand": "Me", "count": 2, "distances_Å": {"Bi–C": 2.253}, "bond_order": 0.97, "relaxed_force_constant_N_per_m": 180, "ligand's_intrinsic_charge_e": -0.23}], "angles_degrees": {"C–Bi–C": [92]}, "centre's_charge_e": {"intrinsic": 0.46, "Bader": 0.62}, "centre's_intrinsic_spin_population": 1.03, "dipole_moment_D": 0.12, "highest_filled_level_eV": -5.34, "orbital_gap_eV": 3.03, "zero_point_energy_kJ_per_mol": 186.1, "entropy_at_298_K_J_per_mol_K": 333, "strongest_harmonic_infrared_bands_[cm⁻¹,km/mol]": [[478, 44], [803, 18], [1453, 11], [3060, 27], [3169, 14]], "atoms_Å": "Bi 0.000 0.000 0.000; C 0.480 -0.952 -1.985; H -0.381 -0.852 -2.646; H 0.712 -2.006 -1.841; H 1.336 -0.442 -2.425; C -0.292 2.024 -0.948; H -1.078 1.960 -1.699; H 0.639 2.332 -1.423; H -0.571 2.747 -0.183"}}, {"species": "NHMe", "name": "methylaminyl radical", "formula": "CH4N", "smiles": "C[NH]", "spin": "doublet", "⟨S²⟩_in_ωB97M-V": 0.754}], "run_times": ["search over shapes, conformers and spins, with the learned potential OrbMol-v2, 3 runs (6 to 15 atoms): 15 to 95 s each on 4 vCPUs (AMD EPYC).", "PBE0-D3(BJ) relaxations and vibrations, in the DFT code (15 atoms): 210 s on 8 vCPUs (AMD EPYC).", "single points in four functionals, with PBE0's charges and bond orders, in the DFT code (15 atoms): 111 s on 8 vCPUs (AMD EPYC).", "PBE0-D3(BJ) relaxations and vibrations, in the DFT code, 2 runs (6 to 9 atoms): 23 to 160 s each on 4 vCPUs (AMD EPYC).", "single points in four functionals, with PBE0's charges and bond orders, in the DFT code, 2 runs (6 to 9 atoms): 20 to 63 s each on 4 vCPUs (AMD EPYC).", "PBE0 single points without and with spin–orbit coupling, in the DFT code, 3 runs (6 to 15 atoms): 7 to 11 s each on 4 vCPUs (AMD EPYC).", "CCSD(T) in a triple-zeta basis, and MP2 in a quadruple-zeta one, in the DFT code, 2 runs (9 to 15 atoms): 61 to 92 s each on 16 vCPUs (AMD EPYC).", "CCSD(T) in a triple-zeta basis, and MP2 in a quadruple-zeta one, in the DFT code (6 atoms): 11 s on 4 vCPUs (AMD EPYC).", "PBE0-D3(BJ) single points of the two unrelaxed fragments, in the DFT code (9 atoms): 11 s on 4 vCPUs (AMD EPYC)."]}